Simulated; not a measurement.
{"formula": "CaV2O4", "space_group": "P2_1/c", "property": "altermagnetism and spin splitting", "method": {"name": "r²SCAN+U (U = 1 eV on V)", "program": "dft", "known_error": "Its classing of a given order agreed with a second analysis for all 137 antiferromagnets in our tests, so it is as sure as the calculated order and structure."}, "notes": ["In the calculated order, spins are opposed in all of the V1–V1 pairs at 3.02 Å and in all of the V2–V2 pairs at 3.02 Å. An element's sites are numbered as they come in the structure. The real crystal's pattern can be another.", "The remaining notes are on the crystal's structure and ground state.", "In our tests on oxides, the gap in r²SCAN with a U missed measured ones by 0.5 eV on average, and was about as often too wide as too narrow.", "r²SCAN+U can choose the wrong magnetic order, or give one to a crystal that really has none.", "With a U, an order of the d orbitals can distort a crystal far more than it really does."], "structure": {"cell": {"a": 3.021, "b": 10.671, "c": 9.198, "beta": 90.84}, "sites": [["Ca", "4e", 0.2404, 0.154, 0.244], ["V", "4e", 0.2499, 0.1118, 0.5664], ["V", "4e", 0.2563, 0.6048, 0.581], ["O", "4e", 0.2225, 0.2188, 0.9782], ["O", "4e", 0.2484, 0.5725, 0.0819], ["O", "4e", 0.2583, 0.5253, 0.3835], ["O", "4e", 0.271, 0.6632, 0.7907]], "relaxed_in": "r²SCAN+U (U = 1 eV on V)", "starting_structure": "a measured one from the Crystallography Open Database"}, "values": {"is_altermagnet": false, "largest_spin_moment_within_a_sphere_μB": 1.5, "best_other_order_less_best_altermagnet_meV_per_magnetic_atom": -33}, "measured": ["Measured: ordered moment 1.06 μB (antiferromagnetic low-temperature phase, for V, neutron powder diffraction).", "Measured: ordered moment 1.3 μB (low-temperature monoclinic distorted CaFe2O4 type, single crystal, for V, 4.2 K, zero-field 51V NMR)."], "ground_state": {"method": "r²SCAN+U", "program": "dft", "energy_above_hull_meV_per_atom": 0, "magnetic_order": "antiferromagnetic"}, "notes_on_the_results": {"notes": ["It isn't an altermagnet, since a translation takes one spin's atoms to the other's, which makes the two spins' bands the same at every k-point. Of the orders that were searched, the best altermagnet lies 33 meV per V higher. That compares the best order of each sort on the structure and k-points of the search's rougher runs, and so leaves out what each gains by relaxing.", "The remaining notes are on the crystal's structure and ground state.", "The crystal's relaxation began in space group Pnma with 28 atoms in the primitive cell, and didn't keep that symmetry.", "Only estimates put some other structures of this formula higher, so one may still be lower. They rest partly on stored DFT results in the DFT code's r²SCAN+U, and partly on structures that a learned potential relaxed, and DFT didn't."]}}